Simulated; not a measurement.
{"subject": "Diffusion of one Mo adatom on two layers of pseudomorphic Mo on Ta(110)", "series": ["Adatoms on two layers of pseudomorphic Mo on Ta(110), in which the adatom changes", "Mo adatoms on Ta(110), with a pseudomorphic cap beneath them, in which the cap changes"], "substrate": "The cell has Mo₃₂Ta₄₈ and one adatom, in 11.41 × 11.41 Å at 109°, and is 24.8 Å high. It was cut from the bcc crystal (a = 3.294 Å in r²SCAN+rVV10), with close-packed rows along x, and its lowest 32 atoms are held. The added element's arrangement is a chosen model, begun on the sites that continue the metal's own stacking, and wasn't compared with others, such as mixed, clustered or misfitted ones. The clean slab was relaxed in each semilocal method, also from one random shake, which found nothing lower by over 0.02 eV. No other reconstruction was tried, whatever the real face does.", "method": {"r²SCAN+rVV10": "Plane-wave PAW in the DFT code, with a cutoff of 450 eV (the middle of a smooth one), 3 × 3 k-points centred on Γ, Gaussian smearing of 0.15 eV extrapolated to zero, and a dipole correction. Sites and saddles were run without spin, unless a test of each found a lower magnetic state. Each site and saddle is converged to 0.03 eV/Å on DFT's own forces, and each saddle's DFT curvature along its path is negative or nearly zero, unless a doubt says otherwise. Forces had an SCF tolerance of 1e-6 eV an atom, which is looser than the default. Each energy had the default, and the program's search for lower electronic states.", "PBEsol": "Converged in the same way at its own lattice constant (-0.4%), with a cutoff of 420 eV. Its points began at r²SCAN+rVV10's, and it had no search of its own for other sites or paths.", "RPBE": "Converged in the same way at its own lattice constant (+1.4%), with a cutoff of 420 eV. Its points began at r²SCAN+rVV10's, and it had no search of its own for other sites or paths.", "search": "The learned potential PET-MAD-S v1.6.0 and then PET-OMAD-S v1.0.0, corrected to this case's 18 r²SCAN+rVV10 points, proposed the structures. From 6 unlike places it found 1 site and traced 2 paths between sites, and 1 exchange with one surface atom, of which DFT followed the lowest if it came within about 0.6 eV of the hops. Every energy here is DFT's, but which sites a saddle joins, and the stability of each point in other directions, rest on that corrected potential. An exchange that DFT didn't follow can still end far below the adatom's lowest site.", "left_out": "The energies have no zero-point or thermal part, and no spin–orbit coupling. The cell is neutral, and the surface has no defects but those named."}, "known_errors": ["No measurement on a strained, capped, alloyed or partly covered metal was compared. Against 87 measured barriers on flat faces, mostly of metals, r²SCAN+rVV10's median error is 26% (0.08 eV), more often too high than too low, which misses our mark of 20%. Between cases that share an adatom or a substrate and differ by over 0.1 eV, it has the right order in 169 of 186 pairs, with a mean error of 47% of the mean difference. The measurements have errors too, and those of different laboratories sometimes differ severalfold. On the 67 that all three have, the median errors are 25% in r²SCAN+rVV10, 26% in PBEsol and 19% in RPBE.", "Against 26 measured adsorption energies of metal atoms, nearly all on metals, r²SCAN+rVV10's median error is 26% (0.53 eV; always guessing the measured median gives 15%), and it binds too strongly in 21. That misses our mark of 10%.", "A harder search from other starts, begun on another potential, was made for 24 random cases of this sort. It changed none of 31 barriers by over 0.03 eV, and 2 more had a value in only one of the searches. Rearranged structures are only met by chance, and it met one over 0.1 eV below the usual search's lowest in 1 of those cases. In one its lowest site was 1.6 eV (20%) higher.", "In 15 random cases on flat metals, two more layers with a finer k-mesh and more vacuum changed barriers by a mean of 0.01 eV (2% of their mean size) and at most 0.03 eV, and adsorption energies by a mean of 0.04 eV (1% or less of their mean size) and at most 0.14 eV. In 1 case the larger cell gave no barrier. In one more the two cells' lowest sites were unlike structures, 2.8 eV apart.", "In 11 random cases on flat metals, a wider cell changed barriers by a mean of 0.01 eV (3% of their mean size) and at most 0.07 eV, and adsorption energies by a mean of 0.04 eV (1% of their mean size) and at most 0.11 eV. In one more the two cells' lowest sites were unlike structures, 1.1 eV apart."], "meanings": "An adsorption energy is from the clean slab and the free atom, and is negative where the atom binds. A barrier for hopping is the highest saddle on the lowest route that was found from the adatom's lowest site to a copy of it, less that site's energy. A structure counts as rearranged, and not as a site, if an atom of the slab has left its place, or if the adatom lies over 2 Å below where it would touch the slab from above (by covalent radii).", "energies_eV": {"barrier for hopping, in the easiest direction": {"r²SCAN+rVV10": 0.594, "PBEsol": 0.637, "RPBE": 0.579}, "adsorption energy": {"r²SCAN+rVV10": -4.603, "PBEsol": -5.725, "RPBE": -4.484}}, "agreement_between_methods": ["The barrier for hopping spans 0.058 eV among these 3 methods, or 10% of their mean size.", "The adsorption energy spans 1.241 eV among these 3 methods, or 25% of their mean size.", "They agree on the sign of each energy that more than one of them gives."], "rates_per_second": {"about": "At 25, 100, 250 and 400 °C, for crossing one copy of that saddle from the site that its barrier counts from, by transition-state theory with no tunnelling or recrossing. Every method takes r²SCAN+rVV10's prefactors, which treat the adatom alone, on a held slab, as a quantum harmonic oscillator. The prefactors haven't been checked against measurements, and an error of 0.1 eV in a barrier changes a rate 49-fold at 25 °C and 5.6-fold at 400 °C.", "hopping, in the easiest direction": {"prefactor": "1.5e12, 1.5e12, 1.5e12, 1.5e12 (from vibrations of 1.4, 4.1 and 6.7 THz at the site, and 3.8 and 6.8 THz across the saddle)", "r²SCAN+rVV10": "1.3e2, 1.4e4, 2.8e6, 5.2e7", "PBEsol": "2.5e1, 3.6e3, 1.1e6, 2.5e7", "RPBE": "2.4e2, 2.2e4, 3.8e6, 6.7e7", "fastest_over_slowest": "9.6, 6.1, 3.6, 2.7"}}, "routes_in_r²SCAN+rVV10": {"barrier for hopping, in the easiest direction": "Routes of this height span the whole plane. On the corrected potential one of them has 1 move, of 2.9 Å, and advances by (-2.9, 0.0) Å."}, "sites_and_saddles_in_r²SCAN+rVV10": {"lowest site": {"place": "a long bridge (the lattice's own site)", "nearest_neighbours_A": "2 Mo at 2.39, 1 Mo at 2.79, 1 Mo at 2.80", "height_over_the_clean_slab's_outermost_atom_A": 1.69, "most_displaced_atom_of_the_slab": "Mo, by 0.10 Å", "adatom's_Bader_charge_e": -0.18, "adatom's_Hirshfeld_moment_muB": 0.0, "change_in_the_work_function_eV": -0.32, "atoms_around_the_adatom_A": "Mo 0.00 0.00 0.00; Mo -0.97 -1.37 -1.70; Mo 0.97 1.37 -1.70; Mo -1.86 1.32 -1.60; Mo 1.87 -1.32 -1.60; Mo 0.00 0.00 -3.75"}, "saddle of the hop": {"energy_over_the_lowest_site_eV": 0.594, "place": "a short bridge", "nearest_neighbours_A": "2 Mo at 2.32", "height_over_the_clean_slab's_outermost_atom_A": 1.76, "most_displaced_atom_of_the_slab": "Mo, by 0.12 Å", "adatom's_Bader_charge_e": -0.1, "adatom's_Hirshfeld_moment_muB": 0.0, "change_in_the_work_function_eV": -0.29, "adatom's_rough_share_of_the_motion_along_the_path": 0.95, "atoms_around_the_adatom_A": "Mo 0.00 0.00 0.00; Mo -1.51 -0.02 -1.76; Mo 1.51 0.02 -1.76; Mo 0.46 2.59 -1.70; Mo -0.46 -2.59 -1.70; Mo -2.41 2.68 -1.73; Mo 2.41 -2.68 -1.73; Mo -0.44 1.37 -3.77; Mo 0.44 -1.37 -3.76"}}, "clean_surface": {"work_function_eV": {"r²SCAN+rVV10": 4.53, "PBEsol": 4.49, "RPBE": 4.22}, "top_layer's_d_band_centre_from_the_Fermi_level_eV": {"r²SCAN+rVV10": {"Mo": -0.05}}}, "free_atom": {"moment_muB": {"r²SCAN+rVV10": 6.0, "PBEsol": 6.0, "RPBE": 6.0}}, "run_times": ["r²SCAN+rVV10 relaxation of a bulk metal in the DFT code (1 atoms): 12 s on 8 vCPUs (AMD EPYC).", "r²SCAN+rVV10 relaxation of a clean slab (80 atoms): 1,006 s on 16 vCPUs (AMD EPYC).", "search for sites and paths on the learned potential PET-MAD-S v1.6.0 (81 atoms): 345 s on 8 vCPUs (AMD EPYC).", "r²SCAN+rVV10 single points that steer the search in the DFT code, 2 runs (81 atoms): 624 to 692 s each on 16 vCPUs (AMD EPYC).", "search for sites and paths on the learned potential PET-OMAD-S v1.0.0, corrected to the DFT points so far, 3 runs (81 atoms): 119 to 147 s each on 8 vCPUs (AMD EPYC, Intel Xeon).", "r²SCAN+rVV10 points that settle a minimum, and its search for lower states, in the DFT code (81 atoms): 1,928 s on 16 vCPUs (AMD EPYC).", "r²SCAN+rVV10 points that settle a saddle, and its search for lower states, in the DFT code, 2 runs (81 atoms): 1,763 to 4,259 s each on 16 vCPUs (AMD EPYC, Intel Xeon).", "r²SCAN+rVV10 single point of a clean slab, with the search for lower states, in the DFT code (80 atoms): 1,041 s on 16 vCPUs (AMD EPYC).", "r²SCAN+rVV10 states of a free atom in the DFT code (1 atoms): 25 s on 8 vCPUs (AMD EPYC).", "r²SCAN+rVV10 single points for the adatom's vibrations in the DFT code, 2 runs (81 atoms): 422 to 1,189 s each on 16 vCPUs (AMD EPYC, AMD EPYC 9755).", "PBEsol relaxation of a bulk metal in the DFT code (1 atoms): 8 s on 8 vCPUs (AMD EPYC).", "PBEsol relaxation of a clean slab, 2 runs (80 atoms): 42 to 503 s each on 16 vCPUs (AMD EPYC).", "PBEsol single point of a clean slab, with the search for lower states, in the DFT code (80 atoms): 671 s on 16 vCPUs (Intel Xeon).", "PBEsol states of a free atom in the DFT code (1 atoms): 10 s on 8 vCPUs (AMD EPYC).", "PBEsol points that settle a minimum, and its search for lower states, in the DFT code (81 atoms): 563 s on 16 vCPUs (AMD EPYC).", "PBEsol points that settle a saddle, and its search for lower states, in the DFT code (81 atoms): 1,117 s on 16 vCPUs (Intel Xeon).", "RPBE relaxation of a bulk metal in the DFT code (1 atoms): 9 s on 8 vCPUs (AMD EPYC).", "RPBE relaxation of a clean slab, 2 runs (80 atoms): 48 to 548 s each on 16 vCPUs (AMD EPYC).", "RPBE single point of a clean slab, with the search for lower states, in the DFT code (80 atoms): 905 s on 16 vCPUs (AMD EPYC).", "RPBE states of a free atom in the DFT code (1 atoms): 9 s on 8 vCPUs (AMD EPYC).", "RPBE points that settle a minimum, and its search for lower states, in the DFT code (81 atoms): 2,504 s on 16 vCPUs (Intel Xeon).", "RPBE points that settle a saddle, and its search for lower states, in the DFT code (81 atoms): 773 s on 16 vCPUs (AMD EPYC)."]}